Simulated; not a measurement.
{"formula": "TbYCu2O4", "space_group": "P-3m1", "property": "band gap", "method": {"name": "HSE06, without phonons or spin–orbit coupling", "program": "our DFT code", "known_error": "In our tests on 80 compounds of Cu or Ag, HSE06 missed the measured gap by 0.35 eV on average, and was usually too narrow."}, "notes": ["Real 4f levels can lie within the gap, and absorb light below it.", "The remaining notes are on the crystal's structure and ground state.", "Tb is calculated as trivalent, with its 4f electrons held in the core, so their moment and levels are left out. Its PAW file is pslibrary's, regenerated with an added f projector that was set by agreement with VASP."], "structure": {"cell": {"a": 3.547, "c": 11.331}, "sites": [["Tb", "1a", 0, 0, 0], ["Y", "1b", 0, 0, 0.5], ["Cu", "2d", "1/3", "2/3", 0.2507], ["O", "2d", "1/3", "2/3", 0.0912], ["O", "2d", "1/3", "2/3", 0.4102]], "relaxed_in": "r²SCAN", "starting_structure": "a calculated one from the Open Quantum Materials Database"}, "values": {"band_gap_eV": 3.93, "gap_type": "indirect", "valence_top_at": "H", "conduction_bottom_at": "M", "least_direct_gap_eV": 4.03, "least_direct_gap_at": "M"}, "ground_state": {"method": "r²SCAN", "program": "our DFT code", "energy_above_hull_meV_per_atom": 23, "band_gap_eV": 2.95, "magnetic_order_without_4f_moments": "none"}, "notes_on_the_results": {"notes": ["The remaining notes are on the crystal's structure and ground state.", "r²SCAN binds monovalent Cu in oxides too weakly against divalent Cu and the metal, by about 0.1 eV for each Cu atom in our test against measurement. So it makes Cu₂O unstable against CuO and Cu, though the real one is stable. Tb's filled 4f level can really lie above the anions' bands, and narrow the gap greatly. Tb₂O₃'s measured optical gap is 3.8 eV (quoted by Gillen et al., arXiv:1208.0503), while in our test HSE06 gave 5.1 with Tb's 4f shell frozen."]}, "run_times": {"this_property": ["Our DFT code, HSE06 single point with band energies (8 atoms, 98 k-points, bands at 4 k-points): 71 s on 16 vCPUs (Intel Xeon)."]}}